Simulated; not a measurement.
{"formula": "Ga2VBr8", "space_group": "C2/m", "property": "band gap and magnetic moments under pressure", "method": {"name": "r²SCAN+U+rVV10 (U = 1 eV on V), from cells of slightly less and more volume with the shape and atoms relaxed, at 0 K", "program": "dft", "known_error": "In our tests of r²SCAN on nine mostly stiff crystals without moments, the gap's dE/d ln V was on average 1.0 eV from the measured one and its dE/dP 7 meV per GPa, though a soft crystal's error per GPa can be many times that, and those tests say nothing of a magnet's slopes."}, "notes": ["The remaining notes are on the crystal's structure and ground state.", "In our tests on five chlorides and bromides, the gap in r²SCAN with a U was up to 1.5 eV too narrow.", "r²SCAN+U+rVV10 can choose the wrong magnetic order, or give one to a crystal that really has none."], "caution": "The crystal's structure or ground state is in some doubt; see the notes after the results.", "structure": {"cell": {"a": 13.264, "b": 7.996, "c": 6.276, "beta": 93.39}, "sites": [["Ga", "4i", 0.1759, 0, 0.6195], ["V", "2a", 0, 0, 0], ["Br", "4i", 0.1725, 0, 0.2434], ["Br", "4i", 0.3425, 0, 0.7354], ["Br", "8j", 0.0837, 0.226, 0.7578]], "relaxed_in": "r²SCAN+U+rVV10 (U = 1 eV on V)", "starting_structure": "a calculated one from the Open Quantum Materials Database"}, "values": {"gap_slope_with_pressure_meV_per_GPa": null, "gap_slope_with_log_volume_eV": null, "least_direct_gap_slope_with_log_volume_eV": null, "log_moment_slope_with_log_volume": null, "hydrostatic_bulk_modulus_GPa": null}, "ground_state": {"method": "r²SCAN+U+rVV10", "program": "dft", "energy_above_hull_meV_per_atom": 0, "band_gap_eV": 2.33, "magnetic_order": "antiferromagnetic"}, "notes_on_the_results": {"notes": ["Under pressure the cell's shape doesn't follow smoothly, so the numbers that follow may be far off, and don't count as results. With 2% less and more volume (steps of 0.02 in ln V), and the shape and atoms relaxed, in the same magnetic order, the pressure changes by +0.23 and −0.19 GPa, which is a bulk modulus of 10.7 GPa. Each 1% of volume changes a by 0.16%, b by 0.70% and c by 0.14%, and the angles too. The r²SCAN+U+rVV10 gap changes by −37 meV when squeezed and by +36 meV when stretched, so dE/d ln V is 1.83 eV and dE/dP is −170.1 meV per GPa. The least direct gap changes by −36 meV when squeezed and by +36 meV when stretched, so its dE/d ln V is 1.79 eV and its dE/dP is −167.0 meV per GPa. The integral of the spin density's size, which is 0.29 μB per atom, changes by −0.03% when squeezed and by +0.03% when stretched, so d ln m/d ln V is 0.02.", "The remaining notes are on the crystal's structure and ground state.", "The crystal's relaxation moved far from the starting structure."]}, "run_times": {"this_property": ["r²SCAN+U+rVV10 relaxation in a fixed cell, 9 runs (22 atoms, 60 k-points, spin-polarised): from 23 s (1 step) to 73 s (3 steps) on 16 vCPUs (Intel Xeon), summing to 7.7 min.", "r²SCAN+U+rVV10 single point with band energies, 3 runs (22 atoms, 60 k-points, bands at 26 k-points, spin-polarised): 40 to 48 s each on 16 vCPUs (Intel Xeon), summing to 2.2 min.", "Together these used 2.6 vCPU-hours."]}}